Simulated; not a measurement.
{"formula": "Rb3MnSc3Te8", "space_group": "R-3m", "property": "relaxed structure and formation energy", "method": {"name": "r²SCAN+rVV10", "program": "dft"}, "notes": ["A learned potential took the relaxation's first steps, and DFT finished it. No distortion of lower symmetry was looked for, except any that an order of spins or orbitals brings, so the crystal may be unstable against one.", "The values with spin–orbit coupling rest on a further run, with no atom moved and the spins started along c. All the others leave it out.", "The hull is built from a list of measured and predicted phases of these elements, in the same method. Most of those were relaxed by a learned potential and then loosely by DFT, which in a few left the potential's cell as it was.", "In our tests the cohesive energies of 22 transition metals missed by 0.4 eV per atom on average, and a compound carries its elements' errors in proportion.", "The states at the Fermi level are averaged over about 0.1 eV.", "A label such as Te1 counts that element's sites, in the structure's order.", "Our list of phases has no other structure of this formula, so none was compared.", "r²SCAN+rVV10 can give a metal moments that are too large, or that the real one lacks, and can choose the wrong order."], "caution": "Some of these results are doubtful; see the notes after them.", "structure": {"cell": {"a": 8.316, "c": 25.96}, "sites": [["Rb", "9d", 0.5, 0, 0.5], ["Mn", "3a", 0, 0, 0], ["Sc", "9e", 0.5, 0, 0], ["Te", "6c", 0, 0, 0.2691], ["Te", "18h", 0.1626, 0.8374, 0.062]], "relaxed_in": "r²SCAN+rVV10", "before_relaxation": {"source": "a calculated one from the Alexandria database", "space_group": "R-3m", "cell": {"a": 8.391, "c": 26.27}, "sites": [["Rb", "9d", 0.5, 0, 0.5], ["Mn", "3a", 0, 0, 0], ["Sc", "9e", 0.5, 0, 0], ["Te", "6c", 0, 0, 0.2697], ["Te", "18h", 0.1598, 0.8402, 0.0605]]}}, "values": {"formation_energy_eV_per_atom": -1.213, "energy_above_hull_meV_per_atom": 52, "cohesive_energy_eV_per_atom": 3.79, "band_gap_eV": 0.0, "states_at_fermi_level_per_eV_per_atom": 0.24, "unenhanced_sommerfeld_coefficient_mJ_per_K2_per_mol_of_atoms": 0.57, "density_g_per_cm3": 4.7, "volume_Å3_per_atom": 34.55, "magnetic_order": "ferromagnetic", "kind_of_order_is_decided_in_this_method": false, "net_moment_μB_per_formula_unit": 3.32, "formation_energy_with_spin_orbit_eV_per_atom": -1.21, "band_gap_with_spin_orbit_eV": 0.0, "states_at_fermi_level_with_spin_orbit_per_eV_per_atom": 0.23, "dimensions_of_bonding": 3, "is_polar": false, "nearest_neighbours_Å": {"Mn–Te": 2.84, "Sc–Te": 2.92, "Rb–Te": 3.58}, "neighbours": {"Rb": "6 Te (2 at 3.58 and 4 at 3.61 Å)", "Mn": "6 Te at 2.84 Å [MnTe₆ octahedron]", "Sc": "6 Te at 2.92 Å [ScTe₆ octahedron, angles 86 to 94°]", "Te1": "3 Sc at 2.92 Å and 3 Rb at 3.58 Å", "Te2": "1 Mn at 2.84 Å, 2 Sc at 2.92 Å and 2 Rb at 3.61 Å"}, "lowest_mixture_of_other_formulas": [{"formula": "RbMnScTe3", "space_group": "Cmcm", "share_of_atoms": 0.4, "formation_energy_eV_per_atom": -1.193, "structure_is_from": "OQMD"}, {"formula": "RbScTe2", "space_group": "R-3m", "share_of_atoms": 0.333, "formation_energy_eV_per_atom": -1.474, "structure_is_by_analogy": true}, {"formula": "RbSc3Te5", "space_group": "C2/m", "share_of_atoms": 0.15, "formation_energy_eV_per_atom": -1.473, "structure_is_by_analogy": true}, {"formula": "Rb2Te5", "space_group": "C2/m", "share_of_atoms": 0.117, "formation_energy_eV_per_atom": -0.642, "structure_is_from": "the Materials Project"}], "energy_above_that_mixture_meV_per_atom": 52}, "notes_on_the_results": {"notes": ["Through its 6 Te, Mn shares edges with 6 Sc. Through its 6 Te, Sc shares edges with 2 Mn and 4 Sc. That count leaves out Rb.", "The formation energy is relative to bcc Rb, antiferromagnetic δ-Mn (lower in r²SCAN+rVV10 than its usual form), hcp Sc (ferromagnetic in r²SCAN+rVV10, unlike the real metal; the moments lower that metal by about 40 meV per Sc atom) and trigonal Te.", "The magnetic order is undecided, since the lowest states are too close to rank with confidence.", "Its Fermi level lies about 0.7 eV below a gap of about 0.4 eV, with 2 holes between them for every 15 atoms."], "on_the_method": {"known_error": "On compounds with a large volume per atom in our tests, it missed measured formation enthalpies by 0.06 eV per atom and volumes by 1.7% on average. Its competing phases and elements may have used any of our builds. Put on one zero, their energies agreed within 0.13 meV per atom in nine of ten, but about one magnetic run in fifty ended in another state."}}, "run_times": {"relaxation_and_ground_state": ["The learned potential PET-OMat, first guess at the structure, which DFT may not use (15 atoms): 13 s on 4 vCPUs (AMD EPYC).", "r²SCAN+rVV10 single point, 2 runs (15 atoms, 25 k-points, spin-polarised): 7 s (light settings) and 16 s on 4 vCPUs.", "r²SCAN+rVV10 single point, 12 runs (spin-polarised): from 4 s (15 atoms, 25 k-points, light settings) to 2.0 min (60 atoms, 64 k-points, light settings) on 16 vCPUs, summing to 6.5 min.", "r²SCAN+rVV10 relaxation (15 atoms, 108 k-points, spin-polarised, 5 steps): 30 s on 16 vCPUs (Intel Xeon).", "r²SCAN+rVV10 single point with band energies, 2 runs (15 atoms, 196 k-points, spin-polarised): 24 s (bands at 3 k-points) and 2.5 min (bands at 65 k-points) on 16 vCPUs (Intel Xeon).", "r²SCAN+rVV10 single point with density of states (15 atoms, 50 k-points, 400-point k-mesh for the density of states, spin-polarised): 20 s on 16 vCPUs (Intel Xeon).", "r²SCAN+rVV10+SOC single point with density of states (15 atoms, 50 k-points, 400-point k-mesh for the density of states): 35 s on 16 vCPUs (AMD EPYC).", "Together these used 2.9 vCPU-hours."]}}